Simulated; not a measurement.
{"formula": "MnTe3", "space_group": "P2_1/c", "property": "relaxed structure and formation energy", "method": {"name": "r²SCAN+rVV10", "program": "dft", "known_error": "On layered crystals in our tests, it missed measured formation enthalpies by 0.08 eV per atom and volumes by 1.9% on average. Its competing phases and elements may have used any of our builds. Put on one zero, their energies agreed within 0.13 meV per atom in nine of ten, but about one magnetic run in fifty ended in another state."}, "notes": ["The values with spin–orbit coupling rest on a further run, with no atom moved and the spins started along c. All the others leave it out.", "The hull is built from a list of measured and predicted phases of these elements, in the same method. Most of those were relaxed by a learned potential and then loosely by DFT, which in a few left the potential's cell as it was.", "In our tests the cohesive energies of 22 transition metals missed by 0.4 eV per atom on average, and a compound carries its elements' errors in proportion.", "A label such as Mn1 counts that element's sites, in the structure's order.", "The formation energy is relative to antiferromagnetic δ-Mn (lower in r²SCAN+rVV10 than its usual form) and trigonal Te.", "Our list of phases has no other structure of this formula, so none was compared.", "r²SCAN+rVV10 can give a metal moments that are too large, or that the real one lacks, and can choose the wrong order."], "caution": "Some of these results are doubtful; see the notes after them.", "structure": {"cell": {"a": 8.069, "b": 11.34, "c": 11.637, "beta": 117.85}, "sites": [["Mn", "4e", 0.0018, 0, 0.1662], ["Mn", "4e", 0.0079, 0.2278, 0.5022], ["Te", "4e", 0.2075, 0.6133, 0.2359], ["Te", "4e", 0.21, 0.6144, 0.9004], ["Te", "4e", 0.236, 0.5883, 0.5759], ["Te", "4e", 0.2702, 0.1768, 0.2436], ["Te", "4e", 0.2706, 0.1737, 0.9326], ["Te", "4e", 0.2937, 0.057, 0.5953]], "relaxed_in": "r²SCAN+rVV10", "before_relaxation": {"source": "a guess, made by putting other elements into another crystal's structure, and relaxing or resizing it with learned potentials", "space_group": "P2_1/c", "cell": {"a": 8.102, "b": 11.564, "c": 11.647, "beta": 117.78}, "sites": [["Mn", "4e", 0.001, 0.0005, 0.174], ["Mn", "4e", 0.0172, 0.2184, 0.5041], ["Te", "4e", 0.2086, 0.6173, 0.236], ["Te", "4e", 0.2129, 0.6168, 0.9007], ["Te", "4e", 0.2161, 0.5851, 0.5705], ["Te", "4e", 0.2572, 0.1742, 0.2435], ["Te", "4e", 0.2672, 0.1669, 0.9253], ["Te", "4e", 0.3034, 0.0482, 0.5984]]}}, "values": {"formation_energy_eV_per_atom": -0.252, "energy_above_hull_meV_per_atom": 56, "cohesive_energy_eV_per_atom": 2.99, "band_gap_eV": 0.0, "states_at_fermi_level_per_eV_per_atom": 0.27, "unenhanced_sommerfeld_coefficient_mJ_per_K2_per_mol_of_atoms": 0.64, "density_g_per_cm3": 6.18, "volume_Å3_per_atom": 29.42, "magnetic_order": "antiferromagnetic", "kind_of_order_is_decided_in_this_method": true, "net_moment_μB_per_formula_unit": 0.0, "formation_energy_with_spin_orbit_eV_per_atom": -0.251, "band_gap_with_spin_orbit_eV": 0.0, "states_at_fermi_level_with_spin_orbit_per_eV_per_atom": 0.28, "dimensions_of_bonding": 2, "is_polar": false, "nearest_neighbours_Å": {"Mn–Te": 2.72}, "neighbours": {"Mn1": "6 Te at 2.74 to 2.77 Å [MnTe₆ octahedron, angles 78 to 98°]", "Mn2": "6 Te (1 at 2.72, 3 at 2.81 and 2 at 2.83 Å) [MnTe₆ octahedron, angles 77 to 97°]", "Te1 and Te2": "2 Mn at 2.76 to 2.81 Å and 1 Te at 2.82 Å", "Te3": "3 Mn (1 at 2.72, 1 at 2.74 and 1 at 2.75 Å)", "Te4 and Te5": "2 Mn at 2.77 to 2.83 Å and 1 Te at 2.78 Å", "Te6": "1 Mn at 2.81 Å and 2 Te at 2.82 Å"}, "shortest_distances_of_other_pairs_Å": {"Mn–Mn": 3.64}, "lowest_mixture_of_other_formulas": [{"formula": "MnTe2", "space_group": "P-3m1", "share_of_atoms": 0.75, "formation_energy_eV_per_atom": -0.41, "structure_is_by_analogy": true}, {"formula": "Te", "share_of_atoms": 0.25}], "energy_above_that_mixture_meV_per_atom": 56}, "notes_on_the_results": {"notes": ["DFT reaches this structure both by itself and after a learned potential has taken the relaxation's first steps. No distortion of lower symmetry was looked for, except any that an order of spins or orbitals brings, so the crystal may be unstable against one.", "The states at the Fermi level are averaged over about 0.1 eV. Its bands overlap so little that this average may be what gives it most of them, so they and the Sommerfeld coefficient are only rough.", "Through its 6 Te, Mn1 shares edges with 3 Mn, and corners with 2 Mn (Mn–Te–Mn 114°). Through its 6 Te, Mn2 shares edges with 2 Mn, and corners with 2 Mn (Mn–Te–Mn 114°).", "The strongest bonds, judged by their lengths, form layers, and the shortest contact between those is Te–Te at 3.95 Å.", "The MnTe₂ in the mixture lies 5 meV per atom below a measured form, which is in space group Pa-3 (COD 1011352).", "The relaxed crystal is itself among the listed phases, one built by analogy with a form of CrTe₃.", "Against the structure on which the magnetic orders were first compared, the lowest one's relaxation strains the crystal by up to 1.2% and shifts atoms by up to 0.12 Å.", "It has no gap, as the valence and conduction bands overlap, by at least 0.09 eV.", "With spin–orbit coupling it has no gap, as the valence and conduction bands overlap by at least 0.08 eV. Without it there is none, as they overlap by at least 0.09 eV. The two overlaps come from different k-points, so a change in them needn't all be the coupling's."]}, "run_times": {"relaxation_and_ground_state": ["The learned potential PET-OMat, first guess at the structure, which DFT may not use (32 atoms): 14 s on 4 vCPUs (Intel Xeon).", "r²SCAN+rVV10 single point, 25 runs (spin-polarised): from 16 s (32 atoms, 12 k-points) to 2.6 min (128 atoms, 12 k-points, light settings) on 16 vCPUs, summing to 20 min.", "r²SCAN+rVV10 relaxation, 11 runs (spin-polarised): from 45 s (32 atoms, 20 k-points, 8 steps) to 15 min (64 atoms, 24 k-points, 12 steps) on 16 vCPUs, summing to 48 min.", "r²SCAN+rVV10 single point with band energies, 3 runs (64 atoms, 80 k-points, spin-polarised): from 2.5 min (bands at 15 k-points) to 9.8 min (bands at 73 k-points) on 16 vCPUs, summing to 16 min.", "r²SCAN+rVV10 single point with density of states (64 atoms, 12 k-points, 96-point k-mesh for the density of states, spin-polarised): 11 min on 16 vCPUs (AMD EPYC).", "r²SCAN+rVV10+SOC single point with density of states (64 atoms, 12 k-points, 96-point k-mesh for the density of states): 3.6 h on 32 vCPUs (Intel Xeon).", "r²SCAN+rVV10+SOC single point with band energies (64 atoms, 12 k-points, bands at 11 k-points): 7.0 min on 16 vCPUs (AMD EPYC).", "Together these used 142 vCPU-hours."]}}